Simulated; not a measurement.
{"step": "SiFI* → SiI* + F*", "face": "Ti₅Si₃(0001)", "about": "Part of a network of reactions for the thermal atomic layer deposition of Ti5Si3 on itself. The slab was cut from the crystal at rev-vdW-DF2's lattice (a = 7.444, c = 5.105 Å), and is 7.7 Å thick, with its lowest 53% of atoms held and Si and Ti outermost. In rev-vdW-DF2 it had the lowest surface energy of 13 endings of 3 low-index faces that aren't polar, each in its smallest cell, at chemical potentials midway between those of the film's equilibria with its two neighbouring solids. It's a magnet in rev-vdW-DF2, with up to 0.3 μB on an atom, and the learned potentials that proposed its structures take no spin. In rev-vdW-DF2's tests of this slab with Cl, CO and an adatom, a finer k-mesh than the energies' moved an energy of adsorption by up to 0.005 eV (0.2%), and more held layers by 0.08 eV (3.8%), where the percentages are of those energies' mean size. The moments lie in the slab's held underside, and the calculated crystal has none. They vary by a few μB a cell with the method and the k-mesh, at little cost in energy. r²SCAN+rVV10 would make the clean slab a stronger magnet, and 10 meV an atom lower than without spin, but that state isn't used.", "method": "Plane-wave PAW DFT in our DFT code. rev-vdW-DF2 made the structures and vibrations, from starts that learned potentials proposed, and r²SCAN+rVV10, optB88-vdW and RPBE are single points on those structures. optB88-vdW is close kin to rev-vdW-DF2, so their agreement shows little, and RPBE has no dispersion, so it binds large fragments too weakly. A star marks what is adsorbed. Each fragment is alone in its cell on a clean face, where a film that grows is crowded and rough. Energies are electronic, with no zero-point energy unless they say so. The slab is Ti54Si36, with its lowest 48 atoms held, in a cell of 1.44 nm² by 25 Å, with a dipole correction. Its k-mesh is 2×2 shifted for structures and 3×3 shifted for energies, which are extrapolated from a Gaussian smearing of 0.2 eV. Each energy had a search for lower electronic states. rev-vdW-DF2's also tested for a magnet, and the other methods have spin only where it found one. Wavenumbers are with the slab held still, so by the reduced mass the stretch of a bond to one of its atoms is too low, by up to about half where that atom is much the lighter. Reactants and products are each at their lowest found, and apart, from runs that aren't among those timed here. Atoms count as bonded within 1.22 times the sum of their covalent radii plus 0.1 Å, and hollows of different stacking aren't told apart.", "search": "The learned potential PET-MAD began 18 scans and 40 guesses with the bonds half made, and refined the lowest, which it also tried at 24 other places. Another learned potential climbed from 32 copies of the lowest tops. DFT tried 1 of the lowest paths, and a lower one may exist. Moves between sites and conformers are taken to be faster than the step. One calculator jumped between all these structures, which is the likely cause of any warning on its trajectory's energy.", "known_errors": ["Against 15 barriers of small molecules on Ru, Rh, Ir and NiAl, derived from measurements (three are those of functionals that match molecular beams, one of them RPBE), the mean absolute error was 0.41 eV (46% of the mean size) in rev-vdW-DF2, 0.50 (55%) in r²SCAN+rVV10, 0.35 (39%) in optB88-vdW and 0.16 (18%) in RPBE. On average rev-vdW-DF2 put the 7 from the gas 0.56 eV (77%) too low, the 5 splittings on the surface 0.29 eV (31%) too low and the 3 recombinations 0.28 eV (22%) too high. In rev-vdW-DF2, 29 differences between them of over 0.2 eV (0.87 on average) were 58% off, and 86% had the right sign. So rev-vdW-DF2 missed our pass mark (0.2 eV and 25%, with differences under 50% off and 85% right in sign). RPBE met it. Trends between faces are barely tested. No measured case had a halogen, a precursor or a large ligand, or was on Mo or a silicide.", "A random 162 steps were searched again on PET-MAD alone, about three times as hard and from another seed. In rev-vdW-DF2 its top was over 0.1 eV lower (about 14% of a typical barrier) in 24, and that much higher in 11. Only 10 of the lower ones were converged saddles that lead to the products, and those were at most 0.5 eV lower.", "As a test of the program alone, VASP made r²SCAN+rVV10 single points on the same structures for 1099 steps of smaller fragments without spin. Its barriers differed from our DFT code's by a mean 0.004 eV (0.6% of their mean size), and by at most 0.03."], "outcome": "The top is a saddle that was converged on DFT's forces, with a negative curvature along its mode. DFT relaxations from its two sides gave the structures before and after it. Those could stop at 0.05 eV/Å, so either may be a shelf and no true minimum.", "top_above_the_reactants_eV": {"rev-vdW-DF2": 0.29, "r²SCAN+rVV10": 0.37, "optB88-vdW": 0.29, "RPBE": 0.28, "range": "0.09 eV, 29% of their mean size (0.08 eV without RPBE)"}, "reaction_energy_eV": {"rev-vdW-DF2": -0.76, "r²SCAN+rVV10": -0.8, "optB88-vdW": -0.73, "RPBE": -0.59, "range": "0.21 eV, 29% of their mean size (0.07 eV without RPBE)", "signs": "agree"}, "rates": {"about": "By transition-state theory, at kT/h over the highest in free energy of the top and the two sides, with no tunnelling, diffusion or count of equivalent paths. Where two fragments meet, a constant is per site, and is to be multiplied by both coverages. The adsorbate's atoms vibrate harmonically on a rigid slab, with imaginary modes and those under 50 cm⁻¹ raised to that, which understates the entropy of what is loosely bound.", "°C": [200, 300, 400], "forward": {"rev-vdW-DF2_zero_point_change_to_the_top_eV": -0.02, "rev-vdW-DF2_prefactor_over_the_top_at_300_°C_per_s": "7.3e+12", "log10_rate_constant_per_s": {"rev-vdW-DF2": [9.9, 10.5, 10.8], "r²SCAN+rVV10": [9.1, 9.8, 10.2], "optB88-vdW": [9.9, 10.4, 10.8], "RPBE": [10.1, 10.6, 11.0], "range": [1.0, 0.8, 0.8], "range_without_RPBE": [0.8, 0.7, 0.6]}}, "backward": {"rev-vdW-DF2_zero_point_change_to_the_top_eV": -0.01, "rev-vdW-DF2_prefactor_over_the_top_at_300_°C_per_s": "5.4e+12", "log10_rate_constant_per_s": {"rev-vdW-DF2": [1.6, 3.6, 4.9], "r²SCAN+rVV10": [0.4, 2.6, 4.1], "optB88-vdW": [2.0, 3.9, 5.2], "RPBE": [3.7, 5.3, 6.4], "range": [3.3, 2.7, 2.3], "range_without_RPBE": [1.6, 1.3, 1.1]}}}, "in_rev-vdW-DF2": {"apart": {"SiFI*": "F to 1 Ti; Si to 3 Ti; I to 1 Ti", "F*": "F to 3 Ti", "SiI*": "Si to 1 Si and 3 Ti; I to 1 Ti"}, "along_the_path": {"before": {"eV_against_the_top_on_the_structures_mesh": -0.29, "parting_F1–Si2_Å": 1.76, "bonded": "F to 1 Ti; Si to 3 Ti; I to 1 Ti"}, "top": {"eV_against_the_top_on_the_structures_mesh": 0.0, "parting_F1–Si2_Å": 2.41, "bonded": "F to 1 Ti; Si to 3 Ti; I to 1 Ti"}, "after": {"eV_against_the_top_on_the_structures_mesh": -0.05, "parting_F1–Si2_Å": 2.98, "bonded": "F to 1 Ti; Si to 1 Si and 3 Ti; I to 1 Ti"}}, "at_the_top": {"bonds_to_the_slab_Å": {"F1–Ti(s)": [1.86], "Si2–Ti(s)": [2.38, 2.7, 2.85], "I3–Ti(s)": [2.93]}, "own_bonds_Å": {"Si2–I3": 2.52}, "bader_charge_e": -1.11, "bader_charges_e": {"F1": -0.69, "Si2": -0.01, "I3": -0.41}, "work_function_eV": {"clean": 4.54, "with_it": 4.69}, "d_band_centre_of_the_bonded_atoms_when_clean_eV": 0.95, "moment_of_the_cell_μB": {"clean": 2.07, "with_it": 2.05}, "largest_move_of_a_slab_atom_Å": 0.35, "wavenumbers_cm-1": "133i 41 57 100 144 147 204 381 486", "structure_Å": "F1 0.00 0.00 2.00; Si2 2.21 -0.93 1.72; I3 1.45 -3.06 2.82; Ti(s) 0.02 -0.01 0.15; Ti(s) 1.57 -2.81 -0.10; Ti(s) 3.20 0.02 -0.23"}}, "doubts": ["Some of these results are doubtful; see the notes after them."], "notes_on_the_results": {"doubts": ["SiFI* has no spin in r²SCAN+rVV10, which would make the slab a stronger magnet. Its energy includes rev-vdW-DF2's change with spin less the clean slab's, of -0.01 eV.", "SiFI* had the program's warning on its electronic state: unconfirmed state.", "F* has no spin in r²SCAN+rVV10, which would make the slab a stronger magnet. Its energy includes rev-vdW-DF2's change with spin less the clean slab's, of -0.04 eV.", "F* had the program's warning on its electronic state: changed order, unconfirmed state.", "SiI* has no spin in r²SCAN+rVV10, which would make the slab a stronger magnet. Its energy includes rev-vdW-DF2's change with spin less the clean slab's, of -0.01 eV.", "SiI* had the program's warning on its electronic state: unconfirmed state.", "The top has no spin in r²SCAN+rVV10, which would make the slab a stronger magnet. Its energy includes rev-vdW-DF2's change with spin less the clean slab's, of -0.01 eV.", "The top had the program's warning on its electronic state: unconfirmed state."]}, "run_times": ["a search for a fragment's poses with the learned potential PET-MAD (93 atoms): 436 s on 16 vCPUs (AMD EPYC).", "a search for a step's saddles with the learned potential PET-MAD (93 atoms): 732 s on 16 vCPUs (Intel Xeon).", "rev-vdW-DF2 search for a saddle and its ends in our DFT code, with the learned potential PET-MAD choosing the steps (93 atoms): 1,092 s on 16 vCPUs (AMD EPYC).", "rev-vdW-DF2 relaxation of a slab in our DFT code (90 atoms): 360 s on 16 vCPUs (AMD EPYC).", "rev-vdW-DF2 single point on a slab in our DFT code, with a search for lower electronic states, 5 runs (90 to 93 atoms): 38 to 9,352 s each on 16 vCPUs (AMD EPYC, Intel Xeon).", "r²SCAN+rVV10 single point on a slab in our DFT code, with a search for lower electronic states, 2 runs (90 to 93 atoms): 326 to 334 s each on 16 vCPUs (Intel Xeon).", "optB88-vdW single point on a slab in our DFT code, with a search for lower electronic states, 2 runs (90 to 93 atoms): 889 to 3,048 s each on 16 vCPUs (AMD EPYC, Intel Xeon).", "RPBE single point on a slab in our DFT code, with a search for lower electronic states, 2 runs (90 to 93 atoms): 845 to 1,175 s each on 16 vCPUs (AMD EPYC).", "searches for saddles and their ends with a learned potential, and not DFT (93 atoms): 20 s on one shared H100.", "rev-vdW-DF2 force constants of an adsorbate by finite differences in our DFT code (93 atoms): 1,449 s on 16 vCPUs (Intel Xeon)."]}